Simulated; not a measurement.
{"formula": "Cu2SbSe4", "space_group": "P-42m", "property": "plasma frequency and Fermi velocity", "method": {"name": "r²SCAN", "program": "The DFT code and BoltzTraP2 26.3.1", "known_error": "In our tests on 28 metals, its plasma frequencies missed the measured ones by 13% in the median and were mostly too high, most of all in the magnets Fe and FeSn, at 1.7 and 2.6 times the measured."}, "notes": ["BoltzTraP2 interpolated the bands from 128 irreducible k-points. The sums over the Fermi surface are at 300 K, without spin–orbit coupling. The plasma frequency is Drude's, unscreened. All electrons are taken to have one mean free path λ, which isn't calculated. Correlations that make electrons heavier are left out."], "values": {"plasma_frequency_eV": 2.75, "rms_fermi_velocity_1e5_m_per_s": 2.8, "resistivity_times_mean_free_path_1e-16_ohm_m2": 20.2, "lowest_plasma_frequency_eV": 2.71, "highest_plasma_frequency_eV": 2.77, "resistivity_times_mean_free_path_along_best_axis_1e-16_ohm_m2": 20.2, "resistivity_times_mean_free_path_along_worst_axis_1e-16_ohm_m2": 20.2}, "structure": {"cell": {"a": 5.609, "c": 5.378}, "sites": [["Cu", "2e", 0.5, 0, 0], ["Sb", "1b", 0.5, 0.5, 0.5], ["Se", "4n", 0.2292, 0.2292, 0.2455]], "relaxed_in": "r²SCAN", "starting_structure": "a calculated one from the Alexandria database"}, "ground_state": {"method": "r²SCAN", "program": "dft", "energy_above_hull_meV_per_atom": 65, "magnetic_order": "none"}, "notes_on_the_results": {"notes": ["The plasma frequency is 2.77 eV in the ab plane and 2.71 along c, with a root mean square of 2.75. On their own k-mesh, these sums have 0.89 states per eV and atom at the Fermi level."]}, "run_times": {"this_property": ["r²SCAN single point with band energies, 2 runs (7 atoms, 250 k-points): 22 s (bands at 58 k-points) and 37 s (bands at 128 k-points) on 4 vCPUs (Intel Xeon).", "r²SCAN single point with band energies (7 atoms, 250 k-points, bands at 320 k-points): 32 s on 16 vCPUs (Intel Xeon).", "BoltzTraP2, band interpolation and Boltzmann transport, 2 runs (7 atoms, 5 bands): 2 s (58 irreducible k-points) and 2 s (128 irreducible k-points) on 4 vCPUs (AMD EPYC).", "Together these used 13 vCPU-minutes."]}}